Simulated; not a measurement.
{"formula": "TaPd2Au6", "space_group": "C2/m", "property": "optical response and colour of a metal", "method": {"name": "r²SCAN", "program": "dft", "known_error": "In our tests on 21 metals, its reflectance near 633 nm missed the measured one by 4 percentage points in the median, but by 19 to 28 in copper, TiN and AuAl₂, and in an earlier test by 38 in VN."}, "notes": ["The spectrum is that of independent particles, without local fields or spin–orbit coupling. The free electrons' damping isn't calculated, but taken as 0.1 eV. The transitions between bands are smeared by 0.1 eV, and their lifetimes, which would smooth peaks and dips, are left out.", "A reflectance is a flat surface's at normal incidence, and the colour is that of its mirror reflection in daylight. They and ε are means over polarisations. The film is free-standing and has that mean ε, and the sunlight is AM1.5G. The sphere is far smaller than the wavelength, and a value for a range is a mean over photon energy. The dip is the lowest clear local minimum from 390 to 750 nm, and its place is only rough.", "r²SCAN puts the filled d bands of Au too high, so any transitions from them begin too low, in a true metal by some tenths of an eV.", "The lowest plasmon is taken as the first energy at which ε₁ rises through zero with an ε₂ under 2, or under 5 if that zero is sharp."], "values": {"unscreened_plasma_energy_of_free_electrons_eV": 3.75, "least_unscreened_plasma_energy_over_polarisations_eV": 3.53, "polarisation_of_plasmon_and_onset": "none, as they are those of the mean ε", "lowest_plasmon_eV": null, "interband_onset_eV": null, "reflectance_percent": {"450 nm": 65, "550 nm": 59, "633 nm": 54, "650 nm": 55}, "permittivity_at_633_nm": {"ε1": 8.4, "ε2": 25}, "dip_in_reflectance": {"wavelength_nm": 630, "reflectance_percent": 54}, "interband_ε2": {"0.5 eV": 67, "0.75 eV": 40, "1 eV": 28, "1.25 eV": 27, "1.5 eV": 26, "2 eV": 26, "3 eV": 16, "5 eV": 6.7}, "colour_CIELAB": {"L*": 81, "a*": -2, "b*": -5, "C*": 5}, "sunlight_absorbed_by_an_opaque_piece_percent": 40, "daylight_through_a_10_nm_film_percent": 14, "width_of_hyperbolic_range_eV": 0.0, "absorption_of_a_small_sphere_in_water_um2_per_um3": {"400 to 700 nm": 10, "700 to 1350 nm": 4.6}, "mean_interband_ε2_from_800_to_2500_nm": 35}, "structure": {"cell": {"a": 12.548, "b": 3.942, "c": 6.484, "beta": 108.92}, "sites": [["Ta", "2a", 0, 0, 0], ["Pd", "4i", 0.4501, 0, 0.6792], ["Au", "4i", 0.1089, 0, 0.6738], ["Au", "4i", 0.2176, 0, 0.3354], ["Au", "4i", 0.3387, 0, 0.9929]], "relaxed_in": "r²SCAN", "starting_structure": "a calculated one from the Alexandria database"}, "ground_state": {"method": "r²SCAN", "program": "dft", "energy_above_hull_meV_per_atom": 53, "magnetic_order": "none"}, "notes_on_the_results": {"notes": ["The free electrons' plasma energy is 3.75 eV (3.9 along b, 3.8 at 24° from a and 3.5 at 43° from c). The mean ε₁ first rises through zero at 1.03 eV, but with an ε₂ of 30 that is too damped to count as a plasmon. The mean ε has no plasmon up to 24 eV.", "Up to 8 eV, the mean ε₂ of the transitions between bands has a local peak of 32 at 2.4 eV. It is already over 1 at 0.3 eV, the lowest energy that is looked at, so no onset is given.", "At 633 nm, depending on the polarisation, the reflectance runs from 53 to 56%, a contrast of 3 points.", "The absorption of a small sphere of it in water has no strong, clear peak between 0.5 and 5 eV, but rises to 75 μm² per μm³ by 5 eV. The sphere's plasmon needs ε₁ near −3.5 and a small ε₂.", "From 0.81 eV to 1.24 eV, ε₁ is negative for one polarisation and positive for another, and that is the widest of several such stretches. But to count as hyperbolic it has to be larger in size than ε₂ in both, and no such range is 0.05 eV wide. Within that stretch it comes nearest at 1.02 eV, where ε is −9.4 + 27i along b and 8.4 + 26i nearly perpendicular to the ab plane."]}, "run_times": {"this_property": ["r²SCAN single point with independent-particle optics (9 atoms, 432 k-points, 144 bands, k·p interpolation between the k-points): 3.5 min on 4 vCPUs (AMD EPYC)."]}}